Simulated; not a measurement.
{"formula": "HfV2O7", "space_group": "Pa-3", "property": "pair of antisites", "of": {"defect": "Hf and V on each other's sites", "charge": 0}, "method": {"name": "r²SCAN supercell, relaxed in a fixed cell", "program": "dft", "known_error": "It wasn't checked against measurement; in seven tests a larger cell changed it by up to 0.34 eV, and may change it by more where the two atoms aren't neighbours or leave their sites."}, "notes": ["Two nearby atoms of unlike elements, from among Hf and V, were exchanged in a supercell of 80 atoms that repeats every 12.6 Å, and all atoms were relaxed in the fixed cell.", "Only the neutral defect was calculated, though in a crystal with a gap a charged one may cost less.", "The values leave out spin–orbit coupling.", "The remaining notes are on the crystal's structure and ground state.", "In our tests on thirteen oxides of pentavalent V, the gap in r²SCAN was from 13% narrower than the measured one to 30% wider, and more often wider."], "caution": "Some of these results are doubtful; see the notes after them.", "values": {"energy_to_exchange_two_nearby_atoms_eV": 2.74}, "structure": {"cell": {"a": 8.874}, "sites": [["Hf", "4a", 0, 0, 0], ["V", "8c", 0.3854, 0.3854, 0.3854], ["O", "4b", 0.5, 0.5, 0.5], ["O", "24d", 0.0634, 0.7039, 0.4078]], "relaxed_in": "r²SCAN", "starting_structure": "a calculated one from the Materials Project"}, "ground_state": {"method": "r²SCAN", "program": "dft", "energy_above_hull_meV_per_atom": 0, "magnetic_order": "none"}, "notes_on_the_results": {"notes": ["The pair is Hf–V (3.71 Å), whose exchange takes 2.74 eV.", "The mean distance to the atoms that were nearest to each site goes from 2.06 to 1.88 Å with V on Hf's site (6 O, which end at 1.72 to 2.02 Å) and from 1.70 to 1.93 Å with Hf on V's site (4 O). The distances that shorten by 0.4 Å or more, to under 3.6 Å, are 2 O–O from 4.11 to 3.60 Å.", "The crystal's gap in r²SCAN is 3.05 eV, and the swap leaves 2.0 empty states in it, about 2.2 eV above the valence band, and 4.0 empty states in it, about 2.5 eV above the valence band.", "A learned potential (PET-OMat) finds the crystal itself ready to distort, which may be its own error, so DFT started from the undistorted crystal. Other minima weren't looked for, and one may be lower."]}, "run_times": {"this_property": ["The learned potential PET-OMat, relaxations of a supercell with an antisite pair (80 atoms, 1 defect position): 1.9 min on 16 vCPUs (AMD EPYC).", "r²SCAN relaxation in a fixed cell, 2 runs (80 atoms, 2×2×2 k-mesh): 73 s (7 steps) and 1.7 min (14 steps) on 16 vCPUs (AMD EPYC).", "r²SCAN single point, 4 runs (80 atoms): from 58 s (2×2×2 k-mesh, spin-polarised) to 70 s (16 k-points) on 16 vCPUs (AMD EPYC), summing to 4.3 min.", "r²SCAN single point, 2 runs (40 atoms): 19 s (16 k-points) and 23 s (32 k-points) on 4 vCPUs (AMD EPYC).", "Together these used 2.5 vCPU-hours.", "Its runs, timed or not, include those on the perfect crystal."]}}